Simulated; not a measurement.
{"formula": "PtBr3", "space_group": "R-3", "property": "refractive index and optical absorption", "method": {"name": "r²SCAN+rVV10 by independent particles, moved to HSE06's gap, without excitons, local fields, phonons or spin–orbit coupling", "program": "dft", "known_error": "In our tests on 54 crystals with direct gaps over 1.2 eV, it missed the refractive index measured below the gap by 3% on average, while Abbe numbers were about a quarter too high, and absorption near the edge was often only half the measured."}, "notes": ["If p, d or f levels of Pt form a band edge, spin–orbit coupling mixes them, which can brighten a weak or forbidden transition, though not one that parity forbids.", "The onsets share the error of HSE06's gap. In our tests on nine compounds of Pd, Pt or Ir without moments, none an oxide, fluoride or chloride, HSE06 missed the measured gap by 0.3 eV on average, either way.", "The remaining notes are on the crystal's structure and ground state.", "In our tests on compounds of Rh, Ir, Pd, Pt or Au with oxygen or a halogen, the gap in r²SCAN+rVV10 was typically 30 to 50% narrower than HSE06's, which may itself be too wide."], "caution": "Some of these results are doubtful; see the notes after them.", "values": {"refractive_index_at_long_wavelengths": 2.91, "electronic_permittivity": 8.49, "refractive_index_at_589_nm": 3.8, "refractive_index_at_589_nm_by_polarisation": {"across c": 3.63, "along c": 4.12}, "birefringence_at_long_wavelengths": 0.063, "birefringence_at_589_nm": 0.497, "abbe_number": null, "onset_of_direct_absorption_at_1_per_μm_eV": 1.77, "onset_above_band_gap_eV": 0.01, "onset_of_direct_absorption_at_10_per_μm_eV": 1.83, "direct_absorption_at_589_nm_per_μm": 28, "efficiency_of_an_ideal_solar_cell_0.5_μm_thick_by_direct_absorption_percent": 27.4}, "structure": {"cell": {"a": 22.231, "c": 9.041}, "sites": [["Pt", "18f", 0.0082, 0.0949, 0.159], ["Pt", "18f", 0.0273, 0.2988, 0.505], ["Br", "18f", 0.0082, 0.094, 0.6865], ["Br", "18f", 0.0212, 0.2019, 0.3537], ["Br", "18f", 0.0314, 0.3034, 0.0041], ["Br", "18f", 0.0354, 0.4868, 0.3237], ["Br", "18f", 0.052, 0.6011, 0.9943], ["Br", "18f", 0.0778, 0.8984, 0.9993]], "relaxed_in": "r²SCAN+rVV10", "starting_structure": "a measured one from the Crystallography Open Database"}, "ground_state": {"method": "r²SCAN+rVV10", "program": "dft", "energy_above_hull_meV_per_atom": 0, "magnetic_order": "none"}, "notes_on_the_results": {"notes": ["Every transition is moved up by 0.63 eV, which makes the least direct gap 1.77 eV, as in HSE06. That is also its band gap, to within 0.02 eV.", "The transition across r²SCAN+rVV10's least direct gap, at Γ, is weak: its Kane energy 2|p|²/m is 0.21 eV, as a mean over polarisations (0.32 across c and 0.00 along c). That is summed over the 2 transitions within about 0.03 eV of the lowest. The first transition at that point whose mean Kane energy is 1 eV or more lies 0.80 eV higher. But absorption is strong just above that gap, so the transition across the least direct gap doesn't describe the edge.", "The polarisations' onsets lie close together: their spread, from where one reaches 1 per μm to where all do, is 0.02 eV.", "Up to 9 eV, the mean ε₂, smoothed by 0.1 eV, has peaks of 12 at 2.7 eV, 5.8 at 4.5 eV, 4.7 at 5.3 eV and 4.7 at 6.5 eV.", "Light of 589 nm lies above the direct gap, so the index there is the real part of a complex one, which we haven't tested and which can change fast with the wavelength. The mean index doesn't rise from 656 nm to 486, where it is 4.13 and 3.41, so it has no Abbe number.", "Sunlight (AM1.5G) offers 20.8 mA/cm² above the band gap of 1.76 eV, of which a film 500 nm thick on a mirror, with no reflection at its front, absorbs 20.4. With only the radiative loss of a perfect absorber with that gap, a film's efficiency would be 27.4%.", "Spin–orbit coupling, which is left out, narrows the least direct gap by 0.13 eV, and may move the onsets by as much."]}, "run_times": {"this_property": ["HSE06 single point with band energies (48 atoms, 5 k-points, bands at 5 k-points): 2.2 min on 32 vCPUs (Intel Xeon).", "r²SCAN+rVV10 single point with independent-particle optics (48 atoms, 3×3×3 k-mesh, 524 bands, k·p interpolation between the k-points): 86 s on 16 vCPUs (AMD EPYC).", "r²SCAN+rVV10 single point with independent-particle optics (48 atoms, 3×3×3 k-mesh, 1 k-point for the optics, 132 empty bands): 47 s on 16 vCPUs (AMD EPYC).", "Together these used 1.7 vCPU-hours."]}}